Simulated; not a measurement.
{"formula": "NiBi", "space_group": "P6_3/mmc", "property": "Bader charges", "method": {"name": "r²SCAN, with Bader's analysis of the density", "program": "our DFT code", "known_error": "In our tests on over 100 crystals, our DFT code's and VASP's mean charges of an element differed by 0.01 e in the median, and by about 0.3 e at most, in perchlorates, where our DFT code's match a calculation with all the electrons."}, "notes": ["A Bader charge is not an oxidation state: in a salt it's usually smaller, and in an alloy it also counts how the atoms share the space.", "Our own script averages the atoms' charges, and gives any maximum of the density on a bond between two like atoms of a non-metal or metalloid to those atoms.", "Electrons between the atoms, as in an electride, count as an atom's unless the density has a maximum there.", "The values leave out spin–orbit coupling."], "values": {"mean_charges_e": {"Ni": -0.18, "Bi": 0.18}, "mean_basin_volumes_Å3": {"Ni": 13.9, "Bi": 24.6}}, "structure": {"cell": {"a": 4.116, "c": 5.242}, "sites": [["Ni", "2a", 0, 0, 0], ["Bi", "2c", "1/3", "2/3", 0.25]], "relaxed_in": "r²SCAN", "starting_structure": "a calculated one from the Materials Project"}, "ground_state": {"method": "r²SCAN", "program": "our DFT code", "energy_above_hull_meV_per_atom": 24, "magnetic_order": "none"}, "run_times": {"this_property": ["Our DFT code, r²SCAN single point with Bader charges (4 atoms, 3,328 k-points): 21 s on 4 vCPUs (Intel Xeon)."]}}